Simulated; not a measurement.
{"fragment": "HCO", "formula": "CHO", "face": "Ir(211)", "about": "Part of a network of reactions for the thermal atomic layer deposition of Ir on itself. The slab was cut from the crystal at rev-vdW-DF2's lattice (a = 3.859 Å), and is 8.5 Å thick, with its lowest 50% of atoms held. It has (111) terraces three atoms wide, between (100) steps. In rev-vdW-DF2's tests of this slab with Cl, CO and an adatom, a finer k-mesh than the energies' moved an energy of adsorption by up to 0.008 eV (0.4%), a wider cell (where the site was the same) by 0.009 eV (0.5%), and more held layers by 0.02 eV (1.2%), where the percentages are of those energies' mean size.", "method": "Plane-wave PAW DFT. rev-vdW-DF2 made the structures and vibrations, from starts that learned potentials proposed, and r²SCAN+rVV10, optB88-vdW and RPBE are single points on those structures. optB88-vdW is close kin to rev-vdW-DF2, so their agreement shows little, and RPBE has no dispersion, so it binds large fragments too weakly. A star marks what is adsorbed. Each fragment is alone in its cell on a clean face, where a film that grows is crowded and rough. Energies are electronic, with no zero-point energy unless they say so. The slab is Ir72, with its lowest 36 atoms held, in a cell of 1.09 nm² by 25 Å, with a dipole correction. Its k-mesh is 2×2 shifted for structures and 3×3 shifted for energies, which are extrapolated from a Gaussian smearing of 0.2 eV. Each energy had a search for lower electronic states. rev-vdW-DF2's also tested for a magnet, and the other methods have spin only where it found one. Free molecules and solids were relaxed in rev-vdW-DF2 too, in cells and meshes of their own, and each method has one cutoff for them and the slab. Atoms count as bonded within 1.22 times the sum of their covalent radii plus 0.1 Å, and hollows of different stacking aren't told apart. Wavenumbers are with the slab held still, so by the reduced mass the stretch of a bond to one of its atoms is too low, by up to about half where that atom is much the lighter.", "search": "The learned potential PET-MAD relaxed 40 starts, which were made by docking it at random sites. It then tried 16 changes to the lowest. Another learned potential relaxed 96 more starts. DFT relaxed 3 of the proposed structures.", "known_errors": ["Against 9 binding energies of H, O and small molecules on Ru, Rh and Ir, derived from measurements, the mean absolute error was 0.33 eV (29% of the mean size) in rev-vdW-DF2, 0.49 (43%) in r²SCAN+rVV10, 0.33 (29%) in optB88-vdW and 0.29 (25%) in RPBE. In rev-vdW-DF2, all of them were too strong. RPBE's error is mostly that of NH₃ and two alkanes, which it binds too weakly or not at all. In rev-vdW-DF2, 7 differences between them of over 0.2 eV (0.61 on average) were 25% off, and 100% had the right sign. So rev-vdW-DF2 missed our pass mark (0.2 eV and 25%, with differences under 50% off and 85% right in sign). Trends between faces are barely tested. No measured case had a halogen, a precursor or a large ligand, or was on Mo or a compound.", "A random 75 early fragments were searched again, about three times as hard and from another seed. In rev-vdW-DF2 that found a state over 0.1 eV lower (3% of a mean formation energy) in 6 of them, by at most 0.8 eV. The larger ones among them had had about 50 to 65 starts on PET-MAD, where later ones have 112."], "first_starts_that_became_something_else_on_PET-MAD": {"CO* + H*": 4}, "formation_energy_eV": {"reaction": "CH4(g) + H2O(g) → HCO* + 2.5 H2(g)", "rev-vdW-DF2": 0.65, "r²SCAN+rVV10": 0.71, "optB88-vdW": 0.6, "RPBE": 1.18, "range": "0.58 eV, 74% of their mean size (0.11 eV without RPBE)", "signs": "agree"}, "in_rev-vdW-DF2": {"bonded": "C to 1 Ir; O to 1 Ir", "bonds_to_the_slab_Å": {"C1–Ir(s)": [1.94], "O3–Ir(s)": [2.1]}, "own_bonds_Å": {"C1–H2": 1.11, "C1–O3": 1.27}, "bader_charge_e": -0.31, "bader_charges_e": {"C1": 0.62, "H2": 0.09, "O3": -1.01}, "work_function_eV": {"clean": 5.53, "with_it": 5.37}, "d_band_centre_of_the_bonded_atoms_when_clean_eV": -1.9, "largest_move_of_a_slab_atom_Å": 0.08, "wavenumbers_cm-1": "76 229 251 398 607 764 1219 1325 2894", "poses_and_their_eV_above_it_on_the_structures_mesh": [["C to 1 Ir; O to 1 Ir", 0.0], ["C to 2 Ir; O to 1 Ir", 0.42], ["C to 2 Ir; O to 2 Ir", 0.5]], "structure_Å": "C1 0.00 0.00 1.85; H2 0.58 -0.24 2.76; O3 -0.97 0.81 2.01; Ir(s) 0.42 -0.68 0.08; Ir(s) -1.70 1.07 0.05"}, "run_times": ["a search for a fragment's poses with the learned potential PET-MAD (75 atoms): 205 s on 16 vCPUs (Intel Xeon).", "relaxations with a learned potential, and not DFT (75 atoms): 20 s on one shared H100.", "rev-vdW-DF2 relaxation of a slab, 4 runs (72 to 75 atoms): 37 to 155 s each on 16 vCPUs (AMD EPYC).", "rev-vdW-DF2 single point on a slab, with a search for lower electronic states, 3 runs (72 to 75 atoms): 23 to 935 s each on 16 vCPUs (AMD EPYC, Intel Xeon).", "r²SCAN+rVV10 single point on a slab, with a search for lower electronic states, 2 runs (72 to 75 atoms): 120 to 165 s each on 16 vCPUs (AMD EPYC).", "optB88-vdW single point on a slab, with a search for lower electronic states, 2 runs (72 to 75 atoms): 48 to 180 s each on 16 vCPUs (AMD EPYC, Intel Xeon).", "RPBE single point on a slab, with a search for lower electronic states, 2 runs (72 to 75 atoms): 37 to 43 s each on 16 vCPUs (AMD EPYC).", "rev-vdW-DF2 force constants of an adsorbate by finite differences in the DFT code (75 atoms): 265 s on 16 vCPUs (AMD EPYC)."]}